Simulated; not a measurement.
{"formula": "Ag2HgSiSeS3", "space_group": "Cm", "property": "surface energy and band edges", "of": {"face": "(0 0 1)", "terminations": ["half a plane of Ag, with 2 S at 1.51 Å beneath it as cut", "half a plane of Ag, with Se at 1.54 Å beneath it as cut"]}, "method": {"name": "r²SCAN on a slab", "program": "dft"}, "notes": ["The cut leaves half of one plane on each side, and a face that ends in a whole plane can have very different values.", "The cut breaks 9.5 Ag–S (2.52 to 2.55 Å) and 3.2 Ag–Se (2.71 Å) bonds per nm², for the two new faces together.", "The slab's two sides differ, so its energy and stress are their means, and any pair of numbers is in the order of the terminations.", "The slab is bare and stoichiometric. A learned potential (PET-OMat) chose its cut.", "The values leave out spin–orbit coupling.", "The remaining notes are on the crystal's structure and ground state.", "r²SCAN puts Cu's and Ag's filled d levels too high, so such a compound's gap is typically 0.6 to 1.1 eV too narrow, and can close."], "caution": "Some of these results are doubtful; see the notes after them.", "structure": {"cell": {"a": 8.042, "b": 7.894, "c": 7.048, "beta": 124.17}, "sites": [["Ag", "4b", 0, 0.2235, 0], ["Hg", "2a", 0.4658, 0, 0.4936], ["Si", "2a", 0.9671, 0, 0.4786], ["Se", "2a", 0.3106, 0, 0.7364], ["S", "2a", 0.8572, 0, 0.6923], ["S", "4b", 0.3718, 0.2835, 0.2588]], "relaxed_in": "r²SCAN", "starting_structure": "a calculated one from the Open Quantum Materials Database", "slab": {"atoms": 32, "thickness_A": 23.3, "surface_cell": {"a": 5.63, "b": 5.63, "gamma": 91.1}}}, "values": {"mean_surface_energy_J_per_m2": null, "ionisation_energy_eV": null, "electron_affinity_eV": null}, "ground_state": {"method": "r²SCAN", "program": "dft", "energy_above_hull_meV_per_atom": 29, "magnetic_order": "none"}, "notes_on_the_results": {"notes": ["As cut, the slab has an electric field inside, from a polar cut or from charge that passes between its sides, and it wasn't relaxed. Another termination of this face needn't have one. Such a field tilts a slab's levels, and makes its energy depend on its thickness. So its figures are unreliable, and none is given as a value."], "on_the_method": {"known_error": "None applies, since it gives no value."}}, "run_times": {"this_property": ["The learned potential PET-OMat, first guess at the structure, which DFT may not use (8 atoms): 11 s on 4 vCPUs (AMD EPYC).", "The learned potential PET-OMat, screening and relaxations of candidate slabs, 4 runs (at most 128 atoms): from 68 s (1 face) to 3.7 min (13 faces) on 16 vCPUs, summing to 7.3 min.", "r²SCAN single point, 7 runs: from 13 s (16 atoms, 84 k-points) to 1.7 min (16 atoms, 624 k-points) on 16 vCPUs, summing to 6.3 min.", "r²SCAN single point, 3 runs: from 18 s (8 atoms, 150 k-points) to 2.8 min (64 atoms, 12 k-points, cell with vacuum) on 4 vCPUs, summing to 3.4 min.", "r²SCAN single point, 3 runs: from 6 s (16 atoms, 624 k-points) to 10 s (64 atoms, 48 k-points, cell with vacuum) on one H100 GPU, summing to 25 s.", "r²SCAN relaxation in a fixed cell, 2 runs (12 k-points, cell with vacuum): 2.1 min (48 atoms, 7 steps) and 2.3 min (64 atoms, 8 steps) on 16 vCPUs (AMD EPYC).", "r²SCAN single point with band energies, 2 runs (cell with vacuum): 33 s (40 atoms, 16 k-points, bands at 20 k-points) and 82 s (64 atoms, 12 k-points, bands at 17 k-points) on 16 vCPUs (AMD EPYC).", "r²SCAN single point with band energies (8 atoms, 75 k-points, bands at 1 k-point): 14 s on 4 vCPUs (Intel Xeon).", "r²SCAN relaxation in a fixed cell, 3 runs (cell with vacuum): from 26 s (24 atoms, 16 k-points, 9 steps) to 3.9 min (48 atoms, 12 k-points, 8 steps) on 16 vCPUs, summing to 6.0 min.", "r²SCAN single point, 2 runs (cell with vacuum): 23 s (40 atoms, 16 k-points) and 32 s (48 atoms, 12 k-points) on 16 vCPUs (AMD EPYC).", "r²SCAN single point (24 atoms, 16 k-points, cell with vacuum): 69 s on 4 vCPUs (Intel Xeon).", "r²SCAN single point with band energies (8 atoms, 100 k-points, bands at 1 k-point): 7 s on 4 vCPUs (AMD EPYC 9R45).", "HSE06 single point with band energies (8 atoms, 75 k-points, bands at 3 k-points): 23 s on 16 vCPUs (AMD EPYC).", "Together these used 7.6 vCPU-hours and 25 s of an H100.", "These runs were for 4 cuts of its faces together."]}}